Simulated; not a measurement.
{"formula": "C8H22I6N2Pb", "space_group": "P2_1/c", "property": "electric field gradients and quadrupole couplings", "method": {"name": "r²SCAN+rVV10", "program": "dft", "known_error": "In our tests on 74 crystals, 83 quadrupole couplings of various elements lay typically 10% from the measured ones, and within 25% four times in five, though small ones can be far off."}, "notes": ["The gradients are for atoms at rest. Vzz is the tensor's principal value of largest size. A coupling is the size of eQVzz/h, for the isotope's tabulated quadrupole moment Q (Stone, IAEA, INDC(NDS)-0833, 2021). A site's number counts its element's sites in the structure's order.", "Spin–orbit coupling is left out, which can move the gradients at and beside Pb and I. In our tests it moved some heavy elements' by next to nothing, and Bi's in Bi₂Se₃ by over half.", "We haven't compared a gradient at Pb with measurement, so the known error doesn't cover it.", "Our tests had no ²H, and no ¹⁴N in a molecule. Where water or a CH₃, NH₃ or NH₄ group turns, a measured coupling is an average, and can be far smaller.", "The remaining notes are on the crystal's structure and ground state.", "Without spin–orbit coupling, the gap in r²SCAN+rVV10 of a halide of Tl or Pb is typically about 10% too narrow.", "With spin–orbit coupling a gap in r²SCAN+rVV10 is usually too narrow, so it needn't be nearer the real one than the gap without."], "caution": "Some of these results are doubtful; see the notes after them.", "values": {"sites": {"N": {"Vzz_1e21_V_per_m2": 1.33, "asymmetry": 0.3, "isotope": "14N", "quadrupole_coupling_size_MHz": 0.657, "highest_NQR_line_MHz": 0.543}, "H1": {"Vzz_1e21_V_per_m2": 2.94, "asymmetry": 0.02, "isotope": "2H", "quadrupole_coupling_size_MHz": 0.203, "highest_NQR_line_MHz": 0.154}, "H2": {"Vzz_1e21_V_per_m2": 2.96, "asymmetry": 0.02, "isotope": "2H", "quadrupole_coupling_size_MHz": 0.205, "highest_NQR_line_MHz": 0.155}, "H3": {"Vzz_1e21_V_per_m2": 2.73, "asymmetry": 0.02, "isotope": "2H", "quadrupole_coupling_size_MHz": 0.189, "highest_NQR_line_MHz": 0.142}, "H4": {"Vzz_1e21_V_per_m2": 2.7, "asymmetry": 0.04, "isotope": "2H", "quadrupole_coupling_size_MHz": 0.187, "highest_NQR_line_MHz": 0.142}, "H5": {"Vzz_1e21_V_per_m2": 2.64, "asymmetry": 0.08, "isotope": "2H", "quadrupole_coupling_size_MHz": 0.183, "highest_NQR_line_MHz": 0.141}, "H6": {"Vzz_1e21_V_per_m2": 2.65, "asymmetry": 0.05, "isotope": "2H", "quadrupole_coupling_size_MHz": 0.183, "highest_NQR_line_MHz": 0.14}, "H7": {"Vzz_1e21_V_per_m2": 2.62, "asymmetry": 0.08, "isotope": "2H", "quadrupole_coupling_size_MHz": 0.181, "highest_NQR_line_MHz": 0.14}, "H8": {"Vzz_1e21_V_per_m2": 2.86, "asymmetry": 0.04, "isotope": "2H", "quadrupole_coupling_size_MHz": 0.198, "highest_NQR_line_MHz": 0.15}, "H9": {"Vzz_1e21_V_per_m2": 2.69, "asymmetry": 0.03, "isotope": "2H", "quadrupole_coupling_size_MHz": 0.186, "highest_NQR_line_MHz": 0.141}, "H10": {"Vzz_1e21_V_per_m2": 2.74, "asymmetry": 0.04, "isotope": "2H", "quadrupole_coupling_size_MHz": 0.189, "highest_NQR_line_MHz": 0.144}, "H11": {"Vzz_1e21_V_per_m2": 2.7, "asymmetry": 0.04, "isotope": "2H", "quadrupole_coupling_size_MHz": 0.186, "highest_NQR_line_MHz": 0.142}, "Pb": {"Vzz_1e21_V_per_m2": -9.45, "asymmetry": 0.74}, "C1": {"Vzz_1e21_V_per_m2": 4.13, "asymmetry": 0.15}, "C2": {"Vzz_1e21_V_per_m2": 0.89, "asymmetry": 0.86}, "C3": {"Vzz_1e21_V_per_m2": -0.93, "asymmetry": 0.91}, "C4": {"Vzz_1e21_V_per_m2": 3.99, "asymmetry": 0.19}, "I1": {"Vzz_1e21_V_per_m2": 26.9, "asymmetry": 0.36, "Vzz_axis": "at 68° to the line to its nearest atom, an H", "isotope": "127I", "quadrupole_coupling_size_MHz": 447, "highest_NQR_line_MHz": 131}, "I2": {"Vzz_1e21_V_per_m2": 15.8, "asymmetry": 0.45, "Vzz_axis": "at 89° to the line to its nearest atom, an H", "isotope": "127I", "quadrupole_coupling_size_MHz": 264, "highest_NQR_line_MHz": 76.3}, "I3": {"Vzz_1e21_V_per_m2": 100, "asymmetry": 0.03, "Vzz_axis": "towards a neighbouring C", "isotope": "127I", "quadrupole_coupling_size_MHz": 1666, "highest_NQR_line_MHz": 500}}}, "structure": {"cell": {"a": 15.336, "b": 8.115, "c": 9.062, "beta": 92.04}, "sites": [["N", "4e", 0.1743, 0.0124, 0.4208], ["H", "4e", 0.126, 0.5421, 0.98], ["H", "4e", 0.1564, 0.0114, 0.3102], ["H", "4e", 0.1785, 0.1348, 0.4529], ["H", "4e", 0.2493, 0.6309, 0.1762], ["H", "4e", 0.2505, 0.7007, 0.9132], ["H", "4e", 0.2856, 0.0707, 0.6421], ["H", "4e", 0.3054, 0.514, 0.8723], ["H", "4e", 0.3854, 0.6877, 0.3558], ["H", "4e", 0.3944, 0.7401, 0.0902], ["H", "4e", 0.4035, 0.0266, 0.8303], ["H", "4e", 0.4269, 0.5349, 0.0569], ["Pb", "2a", 0, 0, 0], ["C", "4e", 0.2599, 0.5723, 0.9462], ["C", "4e", 0.2912, 0.5578, 0.1062], ["C", "4e", 0.3864, 0.6123, 0.1259], ["C", "4e", 0.4151, 0.5958, 0.2863], ["I", "4e", 0.039, 0.6777, 0.193], ["I", "4e", 0.2062, 0.0672, 0.0323], ["I", "4e", 0.4459, 0.1302, 0.1754]], "relaxed_in": "r²SCAN+rVV10", "starting_structure": "a measured one from the Crystallography Open Database"}, "ground_state": {"method": "r²SCAN+rVV10", "program": "dft", "energy_above_hull_meV_per_atom": 59, "magnetic_order": "none"}, "notes_on_the_results": {"notes": ["By Löwdin's projections, I1's p orbital along the axis of Vzz holds 1.64 electrons, and the two across it 1.90 each on average; I2's p orbital along the axis of Vzz holds 1.74 electrons, and the two across it 1.90 each on average; I3's p orbital along the axis of Vzz holds 1.16 electrons, and the two across it 1.96 each on average. These counts move charge from anions to cations, so they compare only between sites with like neighbours, and to about 0.03 electron. In our tests such counts followed large changes of a gradient, but not always those of about 10%.", "Where the asymmetry is near 1, Vzz's sign and axis say little.", "The remaining notes are on the crystal's structure and ground state.", "The ground state's band edges weren't searched for again with spin–orbit coupling, so its gap with that may be too wide."]}, "run_times": {"this_property": ["r²SCAN+rVV10 single point with electric field gradients (78 atoms, 36 k-points): 37 s on 16 vCPUs (AMD EPYC).", "r²SCAN+rVV10 single point (78 atoms, 36 k-points): 55 s on 16 vCPUs (AMD EPYC).", "Together these used 25 vCPU-minutes."]}}